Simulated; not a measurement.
{"series": "interstitial H in a stack of amorphous Al₂O₃ on amorphous InGaZnO₄, by its depth at interface 1, amorphous InGaZnO₄ under amorphous Al₂O₃", "what_changes": "its depth, and with it the local bonds and strain, and the potential of any built-in field, which in a glass is an accident of this small cell", "about": "These values are gathered from the members' own records, and the series may have further members that aren't given here. A pair of members is compared in the methods that have both. The methods disagree on it if two put it in opposite orders, each by more than any stated margin, and it's otherwise too close to tell if one is within that margin. Signs are counted likewise. A percentage is null where the mean size is within the margin. Agreement between methods doesn't show that they're right.", "quantities": [{"quantity": "the formation energy of charge −1, in eV, with atoms exchanged with their elements and the Fermi level at the valence edge of amorphous InGaZnO₄", "methods_and_checks": ["Plane-wave PAW DFT, with waves that fade out about a cutoff of 510 eV and end at 561, the one k-point (¼, ¼, ¼) and 0.01 eV of Gaussian smearing. The meta-GGA r²SCAN and the screened hybrid HSE06 each relaxed all the atoms, at a fixed lattice. Each cell is a periodic stack of 200 to 350 atoms or so, and a charge's images are corrected for in a model of layered dielectrics. Each charge has the lowest form that a search found near that site with the charge kept at the defect. Where a level lies outside the stack's gap, one of its charges is only metastable, and may lie several eV over a form that gives its carrier to the bands. A layer's band edges are calculated apart, in the same functional on a k-mesh, and lined up by the potential at its inner atoms. They are the bulk material's, and lack a thin layer's confinement, though a monolayer's are those of the lone sheet. A crystal's have r²SCAN's shift from spin–orbit coupling, which nothing else has, and a glass's lie in the tails of its bands. Against 10 measured levels of dangling bonds at Si and SiC under SiO₂, HSE06 was 0.58 eV off on average (28% of the gap). That failed our check, as it did no better between like cases than predicting no change. On Si its +1/0 levels were on average 0.31 eV too low (28%), and its 0/−1 levels 0.13 eV too high (12%). On SiC those of a C adatom over a second-layer C, which may not be the measured centre, were 2.01 eV too high (62%). Against 46 measured levels of main-group defects in bulk crystals, placed in the middle of such stacks' channels, HSE06 gave a value for 43, and was 0.13 eV off on average (7% of the gap). That missed our marks, but beat predicting no change between like cases. Against 24 measured levels of transition metals placed likewise, HSE06 was 0.18 eV off on average (13% of the gap). That passed our check. Against 9 measured levels in insulators, which are less surely assigned, HSE06 gave a value for 7, and was 0.54 eV off on average (8% of the insulator's calculated gap), mostly too low. That missed our marks, but beat predicting no change between like cases. Against 36 measured valence offsets at insulators, HSE06 was 0.73 eV off on average (36% of their size), mostly too low. That missed our marks, but beat predicting no change between like cases. HSE06's isotropic hyperfine couplings were a median of 22% from 9 measured ones. That missed our marks, but beat predicting no change between like cases."], "members": [{"member": "6.0 Å into the amorphous InGaZnO₄ from interface 1, amorphous InGaZnO₄ under amorphous Al₂O₃ (started beside O75)", "note": "In HSE06 these atoms have left their sites in the clean stack, by up to 1.7 Å: in charge +1, Zn41. The energies and levels of such a charge include that rearrangement. In HSE06's charge +1 the stack has rebonded well beyond the defect, and an atom over 5 Å away has moved by over 1 Å. Its energy and levels include that rearrangement. A cell of twice the area moves HSE06's energy of charge +1 by +0.26 eV, so the values aren't converged to better than that.", "HSE06": 3.46, "HISS": 4.03, "r²SCAN": 2.46}, {"member": "4.0 Å into the amorphous InGaZnO₄ from interface 1, amorphous InGaZnO₄ under amorphous Al₂O₃ (started beside O117)", "HSE06": 3.08, "HISS": 3.62, "r²SCAN": 2.1}, {"member": "3.8 Å into the amorphous InGaZnO₄ from interface 1, amorphous InGaZnO₄ under amorphous Al₂O₃ (started beside O74)", "note": "In charge 0 the atoms ended in different forms in HSE06 and r²SCAN, so part of their difference is one of structure. In HSE06's charge 0 the H is no atom or hydride, but still a proton on an anion, and each electron beyond charge +1 lies on the stack's own atoms beside it.", "HSE06": 3.18, "HISS": 3.59, "r²SCAN": 2.28}, {"member": "2.1 Å into the amorphous InGaZnO₄ from interface 1, amorphous InGaZnO₄ under amorphous Al₂O₃ (started beside O134)", "HSE06": 4.11, "HISS": 4.68, "r²SCAN": 3.14}, {"member": "0.8 Å into the amorphous InGaZnO₄ from interface 1, amorphous InGaZnO₄ under amorphous Al₂O₃ (started beside O101)", "HSE06": 4.25, "HISS": 4.79, "r²SCAN": 3.17}, {"member": "0.8 Å into the amorphous InGaZnO₄ from interface 1, amorphous InGaZnO₄ under amorphous Al₂O₃ (started beside O216)", "note": "In charge −1 the atoms ended in different forms in HSE06 and r²SCAN, so part of their difference is one of structure.", "HSE06": 4.34, "HISS": 4.86, "r²SCAN": 3.44}, {"member": "0.7 Å into the amorphous InGaZnO₄ from interface 1, amorphous InGaZnO₄ under amorphous Al₂O₃ (started beside O122)", "HSE06": 4.32, "HISS": 4.91, "r²SCAN": 3.36}, {"member": "4.2 Å into the amorphous Al₂O₃ from interface 1, amorphous InGaZnO₄ under amorphous Al₂O₃ (started beside O79)", "note": "Its own record counts from the other face of amorphous InGaZnO₄, whose edge differs by -0.14 eV in HSE06.", "HSE06": 4.52, "HISS": 5.1, "r²SCAN": 3.59}], "agreement": {"margin": 0.05, "all methods": {"on_each_member's_sign": {"agree": 8, "disagree": 0}, "on_each_pair's_order": {"agree": 25, "disagree": 0, "too_close_to_tell": 3}}, "HISS against HSE06": {"on_each_member's_sign": {"agree": 8, "disagree": 0}, "on_each_pair's_order": {"agree": 26, "disagree": 0, "too_close_to_tell": 2}, "mean_difference": 0.54, "mean_absolute_difference_as_percent_of_the_mean_size": 13.8, "mean_absolute_difference_in_changes_between_members_as_percent_of_their_mean_size": 9.0}, "r²SCAN against HSE06": {"on_each_member's_sign": {"agree": 8, "disagree": 0}, "on_each_pair's_order": {"agree": 26, "disagree": 0, "too_close_to_tell": 2}, "mean_difference": -0.965, "mean_absolute_difference_as_percent_of_the_mean_size": 24.7, "mean_absolute_difference_in_changes_between_members_as_percent_of_their_mean_size": 10.3}}}, {"quantity": "the level +1/−1, in eV over the valence edge of amorphous InGaZnO₄", "methods_and_checks": ["Plane-wave PAW DFT, with waves that fade out about a cutoff of 510 eV and end at 561, the one k-point (¼, ¼, ¼) and 0.01 eV of Gaussian smearing. The meta-GGA r²SCAN and the screened hybrid HSE06 each relaxed all the atoms, at a fixed lattice. Each cell is a periodic stack of 200 to 350 atoms or so, and a charge's images are corrected for in a model of layered dielectrics. Each charge has the lowest form that a search found near that site with the charge kept at the defect. Where a level lies outside the stack's gap, one of its charges is only metastable, and may lie several eV over a form that gives its carrier to the bands. A layer's band edges are calculated apart, in the same functional on a k-mesh, and lined up by the potential at its inner atoms. They are the bulk material's, and lack a thin layer's confinement, though a monolayer's are those of the lone sheet. A crystal's have r²SCAN's shift from spin–orbit coupling, which nothing else has, and a glass's lie in the tails of its bands. Against 10 measured levels of dangling bonds at Si and SiC under SiO₂, HSE06 was 0.58 eV off on average (28% of the gap). That failed our check, as it did no better between like cases than predicting no change. On Si its +1/0 levels were on average 0.31 eV too low (28%), and its 0/−1 levels 0.13 eV too high (12%). On SiC those of a C adatom over a second-layer C, which may not be the measured centre, were 2.01 eV too high (62%). Against 46 measured levels of main-group defects in bulk crystals, placed in the middle of such stacks' channels, HSE06 gave a value for 43, and was 0.13 eV off on average (7% of the gap). That missed our marks, but beat predicting no change between like cases. Against 24 measured levels of transition metals placed likewise, HSE06 was 0.18 eV off on average (13% of the gap). That passed our check. Against 9 measured levels in insulators, which are less surely assigned, HSE06 gave a value for 7, and was 0.54 eV off on average (8% of the insulator's calculated gap), mostly too low. That missed our marks, but beat predicting no change between like cases. Against 36 measured valence offsets at insulators, HSE06 was 0.73 eV off on average (36% of their size), mostly too low. That missed our marks, but beat predicting no change between like cases. HSE06's isotropic hyperfine couplings were a median of 22% from 9 measured ones. That missed our marks, but beat predicting no change between like cases."], "members": [{"member": "in charge +1, 4.7 Å into the amorphous InGaZnO₄ from interface 1, amorphous InGaZnO₄ under amorphous Al₂O₃; in charge −1, 6.0 Å into the amorphous InGaZnO₄ from interface 1, amorphous InGaZnO₄ under amorphous Al₂O₃ (started beside O75)", "note": "In HSE06 these atoms have left their sites in the clean stack, by up to 1.7 Å: in charge +1, Zn41. The energies and levels of such a charge include that rearrangement. In HSE06's charge +1 the stack has rebonded well beyond the defect, and an atom over 5 Å away has moved by over 1 Å. Its energy and levels include that rearrangement. A cell of twice the area moves HSE06's energy of charge +1 by +0.26 eV, so the values aren't converged to better than that.", "HSE06": 3.48, "HISS": 4.06, "TASK": 2.57, "r²SCAN": 2.53}, {"member": "in charge +1, 2.2 Å into the amorphous InGaZnO₄ from interface 1, amorphous InGaZnO₄ under amorphous Al₂O₃; in charge −1, 3.8 Å into the amorphous InGaZnO₄ from interface 1, amorphous InGaZnO₄ under amorphous Al₂O₃ (started beside O74)", "note": "In charge 0 the atoms ended in different forms in HSE06 and r²SCAN, so part of their difference is one of structure. In HSE06's charge 0 the H is no atom or hydride, but still a proton on an anion, and each electron beyond charge +1 lies on the stack's own atoms beside it.", "HSE06": 3.22, "HISS": 3.74, "TASK": 2.36, "r²SCAN": 2.3}, {"member": "in charge +1, 1.7 Å into the amorphous InGaZnO₄ from interface 1, amorphous InGaZnO₄ under amorphous Al₂O₃; in charge −1, 4.0 Å into the amorphous InGaZnO₄ from interface 1, amorphous InGaZnO₄ under amorphous Al₂O₃ (started beside O117)", "HSE06": 3.15, "HISS": 3.73, "TASK": 2.19, "r²SCAN": 2.18}, {"member": "in charge +1, 1.5 Å into the amorphous InGaZnO₄ from interface 1, amorphous InGaZnO₄ under amorphous Al₂O₃; in charge −1, 2.1 Å into the amorphous InGaZnO₄ from interface 1, amorphous InGaZnO₄ under amorphous Al₂O₃ (started beside O134)", "HSE06": 3.91, "HISS": 4.46, "TASK": 3.08, "r²SCAN": 2.96}, {"member": "in charge +1, 1.7 Å into the amorphous InGaZnO₄ from interface 1, amorphous InGaZnO₄ under amorphous Al₂O₃; in charge −1, 0.7 Å into the amorphous InGaZnO₄ from interface 1, amorphous InGaZnO₄ under amorphous Al₂O₃ (started beside O122)", "HSE06": 3.77, "HISS": 4.38, "TASK": 2.95, "r²SCAN": 2.8}, {"member": "in charge +1, 0.8 Å into the amorphous InGaZnO₄ from interface 1, amorphous InGaZnO₄ under amorphous Al₂O₃; in charge −1, 0.8 Å into the amorphous InGaZnO₄ from interface 1, amorphous InGaZnO₄ under amorphous Al₂O₃ (started beside O101)", "HSE06": 3.98, "HISS": 4.54, "TASK": 3.07, "r²SCAN": 2.98}, {"member": "in charge +1, 0.8 Å into the amorphous InGaZnO₄ from interface 1, amorphous InGaZnO₄ under amorphous Al₂O₃; in charge −1, 0.8 Å into the amorphous InGaZnO₄ from interface 1, amorphous InGaZnO₄ under amorphous Al₂O₃ (started beside O216)", "note": "In charge −1 the atoms ended in different forms in HSE06 and r²SCAN, so part of their difference is one of structure.", "HSE06": 4.02, "HISS": 4.58, "TASK": 3.3, "r²SCAN": 3.11}, {"member": "in charge +1, 4.3 Å into the amorphous Al₂O₃ from interface 2, amorphous InGaZnO₄ over amorphous Al₂O₃; in charge −1, 4.2 Å into the amorphous Al₂O₃ from interface 1, amorphous InGaZnO₄ under amorphous Al₂O₃ (started beside O79)", "note": "Its own record counts from the other face of amorphous InGaZnO₄, whose edge differs by -0.14 eV in HSE06.", "HSE06": 3.74, "HISS": 4.36, "TASK": 2.85, "r²SCAN": 2.77}], "agreement": {"margin": 0.05, "HISS against HSE06": {"on_each_member's_sign": {"agree": 8, "disagree": 0}, "on_each_pair's_order": {"agree": 25, "disagree": 0, "too_close_to_tell": 3}, "mean_difference": 0.573, "mean_absolute_difference_as_percent_of_the_mean_size": 15.6, "mean_absolute_difference_in_changes_between_members_as_percent_of_their_mean_size": 9.6}, "TASK against HSE06": {"on_each_member's_sign": {"agree": 8, "disagree": 0}, "on_each_pair's_order": {"agree": 25, "disagree": 0, "too_close_to_tell": 3}, "mean_difference": -0.863, "mean_absolute_difference_as_percent_of_the_mean_size": 23.6, "mean_absolute_difference_in_changes_between_members_as_percent_of_their_mean_size": 21.4}, "r²SCAN against HSE06": {"on_each_member's_sign": {"agree": 8, "disagree": 0}, "on_each_pair's_order": {"agree": 25, "disagree": 0, "too_close_to_tell": 3}, "mean_difference": -0.955, "mean_absolute_difference_as_percent_of_the_mean_size": 26.1, "mean_absolute_difference_in_changes_between_members_as_percent_of_their_mean_size": 8.6}}}, {"quantity": "the formation energy of charge +1, in eV, with atoms exchanged with their elements and the Fermi level at the valence edge of amorphous InGaZnO₄", "methods_and_checks": ["Plane-wave PAW DFT, with waves that fade out about a cutoff of 510 eV and end at 561, the one k-point (¼, ¼, ¼) and 0.01 eV of Gaussian smearing. The meta-GGA r²SCAN and the screened hybrid HSE06 each relaxed all the atoms, at a fixed lattice. Each cell is a periodic stack of 200 to 350 atoms or so, and a charge's images are corrected for in a model of layered dielectrics. Each charge has the lowest form that a search found near that site with the charge kept at the defect. Where a level lies outside the stack's gap, one of its charges is only metastable, and may lie several eV over a form that gives its carrier to the bands. A layer's band edges are calculated apart, in the same functional on a k-mesh, and lined up by the potential at its inner atoms. They are the bulk material's, and lack a thin layer's confinement, though a monolayer's are those of the lone sheet. A crystal's have r²SCAN's shift from spin–orbit coupling, which nothing else has, and a glass's lie in the tails of its bands. Against 10 measured levels of dangling bonds at Si and SiC under SiO₂, HSE06 was 0.58 eV off on average (28% of the gap). That failed our check, as it did no better between like cases than predicting no change. On Si its +1/0 levels were on average 0.31 eV too low (28%), and its 0/−1 levels 0.13 eV too high (12%). On SiC those of a C adatom over a second-layer C, which may not be the measured centre, were 2.01 eV too high (62%). Against 46 measured levels of main-group defects in bulk crystals, placed in the middle of such stacks' channels, HSE06 gave a value for 43, and was 0.13 eV off on average (7% of the gap). That missed our marks, but beat predicting no change between like cases. Against 24 measured levels of transition metals placed likewise, HSE06 was 0.18 eV off on average (13% of the gap). That passed our check. Against 9 measured levels in insulators, which are less surely assigned, HSE06 gave a value for 7, and was 0.54 eV off on average (8% of the insulator's calculated gap), mostly too low. That missed our marks, but beat predicting no change between like cases. Against 36 measured valence offsets at insulators, HSE06 was 0.73 eV off on average (36% of their size), mostly too low. That missed our marks, but beat predicting no change between like cases. HSE06's isotropic hyperfine couplings were a median of 22% from 9 measured ones. That missed our marks, but beat predicting no change between like cases."], "members": [{"member": "4.7 Å into the amorphous InGaZnO₄ from interface 1, amorphous InGaZnO₄ under amorphous Al₂O₃ (started beside O75)", "note": "In HSE06 these atoms have left their sites in the clean stack, by up to 1.7 Å: in charge +1, Zn41. The energies and levels of such a charge include that rearrangement. In HSE06's charge +1 the stack has rebonded well beyond the defect, and an atom over 5 Å away has moved by over 1 Å. Its energy and levels include that rearrangement. A cell of twice the area moves HSE06's energy of charge +1 by +0.26 eV, so the values aren't converged to better than that.", "HSE06": -3.51, "HISS": -4.1, "r²SCAN": -2.6}, {"member": "2.2 Å into the amorphous InGaZnO₄ from interface 1, amorphous InGaZnO₄ under amorphous Al₂O₃ (started beside O74)", "note": "In charge 0 the atoms ended in different forms in HSE06 and r²SCAN, so part of their difference is one of structure. In HSE06's charge 0 the H is no atom or hydride, but still a proton on an anion, and each electron beyond charge +1 lies on the stack's own atoms beside it.", "HSE06": -3.25, "HISS": -3.89, "r²SCAN": -2.31}, {"member": "1.7 Å into the amorphous InGaZnO₄ from interface 1, amorphous InGaZnO₄ under amorphous Al₂O₃ (started beside O117)", "HSE06": -3.22, "HISS": -3.85, "r²SCAN": -2.25}, {"member": "1.7 Å into the amorphous InGaZnO₄ from interface 1, amorphous InGaZnO₄ under amorphous Al₂O₃ (started beside O122)", "HSE06": -3.22, "HISS": -3.85, "r²SCAN": -2.25}, {"member": "1.5 Å into the amorphous InGaZnO₄ from interface 1, amorphous InGaZnO₄ under amorphous Al₂O₃ (started beside O134)", "HSE06": -3.7, "HISS": -4.24, "r²SCAN": -2.78}, {"member": "0.8 Å into the amorphous InGaZnO₄ from interface 1, amorphous InGaZnO₄ under amorphous Al₂O₃ (started beside O216)", "note": "In charge −1 the atoms ended in different forms in HSE06 and r²SCAN, so part of their difference is one of structure.", "HSE06": -3.71, "HISS": -4.3, "r²SCAN": -2.79}, {"member": "0.8 Å into the amorphous InGaZnO₄ from interface 1, amorphous InGaZnO₄ under amorphous Al₂O₃ (started beside O101)", "HSE06": -3.71, "HISS": -4.3, "r²SCAN": -2.78}, {"member": "4.3 Å into the amorphous Al₂O₃ from interface 2, amorphous InGaZnO₄ over amorphous Al₂O₃ (started beside O79)", "note": "Its own record counts from the other face of amorphous InGaZnO₄, whose edge differs by -0.14 eV in HSE06.", "HSE06": -2.96, "HISS": -3.62, "r²SCAN": -1.95}], "agreement": {"margin": 0.05, "all methods": {"on_each_member's_sign": {"agree": 8, "disagree": 0}, "on_each_pair's_order": {"agree": 22, "disagree": 0, "too_close_to_tell": 6}}, "HISS against HSE06": {"on_each_member's_sign": {"agree": 8, "disagree": 0}, "on_each_pair's_order": {"agree": 22, "disagree": 0, "too_close_to_tell": 6}, "mean_difference": -0.609, "mean_absolute_difference_as_percent_of_the_mean_size": 17.9, "mean_absolute_difference_in_changes_between_members_as_percent_of_their_mean_size": 13.3}, "r²SCAN against HSE06": {"on_each_member's_sign": {"agree": 8, "disagree": 0}, "on_each_pair's_order": {"agree": 22, "disagree": 0, "too_close_to_tell": 6}, "mean_difference": 0.946, "mean_absolute_difference_as_percent_of_the_mean_size": 27.7, "mean_absolute_difference_in_changes_between_members_as_percent_of_their_mean_size": 11.8}}}, {"quantity": "the formation energy of charge 0, in eV, with atoms exchanged with their elements", "methods_and_checks": ["Plane-wave PAW DFT, with waves that fade out about a cutoff of 510 eV and end at 561, the one k-point (¼, ¼, ¼) and 0.01 eV of Gaussian smearing. The meta-GGA r²SCAN and the screened hybrid HSE06 each relaxed all the atoms, at a fixed lattice. Each cell is a periodic stack of 200 to 350 atoms or so, and a charge's images are corrected for in a model of layered dielectrics. Each charge has the lowest form that a search found near that site with the charge kept at the defect. Where a level lies outside the stack's gap, one of its charges is only metastable, and may lie several eV over a form that gives its carrier to the bands. A layer's band edges are calculated apart, in the same functional on a k-mesh, and lined up by the potential at its inner atoms. They are the bulk material's, and lack a thin layer's confinement, though a monolayer's are those of the lone sheet. A crystal's have r²SCAN's shift from spin–orbit coupling, which nothing else has, and a glass's lie in the tails of its bands. Against 10 measured levels of dangling bonds at Si and SiC under SiO₂, HSE06 was 0.58 eV off on average (28% of the gap). That failed our check, as it did no better between like cases than predicting no change. On Si its +1/0 levels were on average 0.31 eV too low (28%), and its 0/−1 levels 0.13 eV too high (12%). On SiC those of a C adatom over a second-layer C, which may not be the measured centre, were 2.01 eV too high (62%). Against 46 measured levels of main-group defects in bulk crystals, placed in the middle of such stacks' channels, HSE06 gave a value for 43, and was 0.13 eV off on average (7% of the gap). That missed our marks, but beat predicting no change between like cases. Against 24 measured levels of transition metals placed likewise, HSE06 was 0.18 eV off on average (13% of the gap). That passed our check. Against 9 measured levels in insulators, which are less surely assigned, HSE06 gave a value for 7, and was 0.54 eV off on average (8% of the insulator's calculated gap), mostly too low. That missed our marks, but beat predicting no change between like cases. Against 36 measured valence offsets at insulators, HSE06 was 0.73 eV off on average (36% of their size), mostly too low. That missed our marks, but beat predicting no change between like cases. HSE06's isotropic hyperfine couplings were a median of 22% from 9 measured ones. That missed our marks, but beat predicting no change between like cases."], "members": [{"member": "4.5 Å into the amorphous InGaZnO₄ from interface 1, amorphous InGaZnO₄ under amorphous Al₂O₃ (started beside O74)", "note": "In charge 0 the atoms ended in different forms in HSE06 and r²SCAN, so part of their difference is one of structure. In HSE06's charge 0 the H is no atom or hydride, but still a proton on an anion, and each electron beyond charge +1 lies on the stack's own atoms beside it.", "HSE06": 0.97, "HISS": 1.03, "r²SCAN": 2.13}, {"member": "2.1 Å into the amorphous InGaZnO₄ from interface 1, amorphous InGaZnO₄ under amorphous Al₂O₃ (started beside O134)", "HSE06": 2.39, "HISS": 2.41, "r²SCAN": 2.21}, {"member": "0.5 Å into the amorphous InGaZnO₄ from interface 1, amorphous InGaZnO₄ under amorphous Al₂O₃ (started beside O101)", "HSE06": 2.4, "HISS": 2.39, "r²SCAN": 2.24}, {"member": "5.2 Å into the amorphous Al₂O₃ from interface 2, amorphous InGaZnO₄ over amorphous Al₂O₃ (started beside O79)", "note": "Its own record counts from the other face of amorphous InGaZnO₄, whose edge differs by -0.14 eV in HSE06.", "HSE06": 2.52, "HISS": 2.55, "r²SCAN": 2.37}], "agreement": {"margin": 0.05, "all methods": {"on_each_member's_sign": {"agree": 4, "disagree": 0}, "on_each_pair's_order": {"agree": 5, "disagree": 0, "too_close_to_tell": 1}}, "HISS against HSE06": {"on_each_member's_sign": {"agree": 4, "disagree": 0}, "on_each_pair's_order": {"agree": 5, "disagree": 0, "too_close_to_tell": 1}, "mean_difference": 0.025, "mean_absolute_difference_as_percent_of_the_mean_size": 1.4, "mean_absolute_difference_in_changes_between_members_as_percent_of_their_mean_size": 4.7}, "r²SCAN against HSE06": {"on_each_member's_sign": {"agree": 4, "disagree": 0}, "on_each_pair's_order": {"agree": 5, "disagree": 0, "too_close_to_tell": 1}, "mean_difference": 0.168, "mean_absolute_difference_as_percent_of_the_mean_size": 19.9, "mean_absolute_difference_in_changes_between_members_as_percent_of_their_mean_size": 86.5}}}, {"quantity": "the level 0/−1, in eV over the valence edge of amorphous InGaZnO₄", "methods_and_checks": ["Plane-wave PAW DFT, with waves that fade out about a cutoff of 510 eV and end at 561, the one k-point (¼, ¼, ¼) and 0.01 eV of Gaussian smearing. The meta-GGA r²SCAN and the screened hybrid HSE06 each relaxed all the atoms, at a fixed lattice. Each cell is a periodic stack of 200 to 350 atoms or so, and a charge's images are corrected for in a model of layered dielectrics. Each charge has the lowest form that a search found near that site with the charge kept at the defect. Where a level lies outside the stack's gap, one of its charges is only metastable, and may lie several eV over a form that gives its carrier to the bands. A layer's band edges are calculated apart, in the same functional on a k-mesh, and lined up by the potential at its inner atoms. They are the bulk material's, and lack a thin layer's confinement, though a monolayer's are those of the lone sheet. A crystal's have r²SCAN's shift from spin–orbit coupling, which nothing else has, and a glass's lie in the tails of its bands. Against 10 measured levels of dangling bonds at Si and SiC under SiO₂, HSE06 was 0.58 eV off on average (28% of the gap). That failed our check, as it did no better between like cases than predicting no change. On Si its +1/0 levels were on average 0.31 eV too low (28%), and its 0/−1 levels 0.13 eV too high (12%). On SiC those of a C adatom over a second-layer C, which may not be the measured centre, were 2.01 eV too high (62%). Against 46 measured levels of main-group defects in bulk crystals, placed in the middle of such stacks' channels, HSE06 gave a value for 43, and was 0.13 eV off on average (7% of the gap). That missed our marks, but beat predicting no change between like cases. Against 24 measured levels of transition metals placed likewise, HSE06 was 0.18 eV off on average (13% of the gap). That passed our check. Against 9 measured levels in insulators, which are less surely assigned, HSE06 gave a value for 7, and was 0.54 eV off on average (8% of the insulator's calculated gap), mostly too low. That missed our marks, but beat predicting no change between like cases. Against 36 measured valence offsets at insulators, HSE06 was 0.73 eV off on average (36% of their size), mostly too low. That missed our marks, but beat predicting no change between like cases. HSE06's isotropic hyperfine couplings were a median of 22% from 9 measured ones. That missed our marks, but beat predicting no change between like cases."], "members": [{"member": "in charge 0, 4.5 Å into the amorphous InGaZnO₄ from interface 1, amorphous InGaZnO₄ under amorphous Al₂O₃; in charge −1, 3.8 Å into the amorphous InGaZnO₄ from interface 1, amorphous InGaZnO₄ under amorphous Al₂O₃ (started beside O74)", "note": "In HSE06 these two charges are never the lowest together. In charge 0 the atoms ended in different forms in HSE06 and r²SCAN, so part of their difference is one of structure. In HSE06's charge 0 the H is no atom or hydride, but still a proton on an anion, and each electron beyond charge +1 lies on the stack's own atoms beside it.", "HSE06": 2.21, "HISS": 2.57, "TASK": 1.29, "r²SCAN": 0.15}, {"member": "in charge 0, 2.1 Å into the amorphous InGaZnO₄ from interface 1, amorphous InGaZnO₄ under amorphous Al₂O₃; in charge −1, 2.1 Å into the amorphous InGaZnO₄ from interface 1, amorphous InGaZnO₄ under amorphous Al₂O₃ (started beside O134)", "note": "In HSE06 these two charges are never the lowest together.", "HSE06": 1.73, "HISS": 2.28, "TASK": 0.78, "r²SCAN": 0.93}, {"member": "in charge 0, 0.5 Å into the amorphous InGaZnO₄ from interface 1, amorphous InGaZnO₄ under amorphous Al₂O₃; in charge −1, 0.8 Å into the amorphous InGaZnO₄ from interface 1, amorphous InGaZnO₄ under amorphous Al₂O₃ (started beside O101)", "note": "In HSE06 these two charges are never the lowest together.", "HSE06": 1.85, "HISS": 2.4, "TASK": 0.74, "r²SCAN": 0.93}, {"member": "in charge 0, 5.2 Å into the amorphous Al₂O₃ from interface 2, amorphous InGaZnO₄ over amorphous Al₂O₃; in charge −1, 4.2 Å into the amorphous Al₂O₃ from interface 1, amorphous InGaZnO₄ under amorphous Al₂O₃ (started beside O79)", "note": "In HSE06 these two charges are never the lowest together. Its own record counts from the other face of amorphous InGaZnO₄, whose edge differs by -0.14 eV in HSE06.", "HSE06": 2.01, "HISS": 2.55, "TASK": 1.08, "r²SCAN": 1.21}], "agreement": {"margin": 0.05, "HISS against HSE06": {"on_each_member's_sign": {"agree": 4, "disagree": 0}, "on_each_pair's_order": {"agree": 5, "disagree": 0, "too_close_to_tell": 1}, "mean_difference": 0.5, "mean_absolute_difference_as_percent_of_the_mean_size": 25.6, "mean_absolute_difference_in_changes_between_members_as_percent_of_their_mean_size": 36.2}, "TASK against HSE06": {"on_each_member's_sign": {"agree": 4, "disagree": 0}, "on_each_pair's_order": {"agree": 5, "disagree": 0, "too_close_to_tell": 1}, "mean_difference": -0.977, "mean_absolute_difference_as_percent_of_the_mean_size": 50.1, "mean_absolute_difference_in_changes_between_members_as_percent_of_their_mean_size": 36.9}, "r²SCAN against HSE06": {"on_each_member's_sign": {"agree": 4, "disagree": 0}, "on_each_pair's_order": {"agree": 2, "disagree": 3, "too_close_to_tell": 1}, "mean_difference": -1.15, "mean_absolute_difference_as_percent_of_the_mean_size": 58.7, "mean_absolute_difference_in_changes_between_members_as_percent_of_their_mean_size": 243.8}}}, {"quantity": "the level +1/0, in eV over the valence edge of amorphous InGaZnO₄", "methods_and_checks": ["Plane-wave PAW DFT, with waves that fade out about a cutoff of 510 eV and end at 561, the one k-point (¼, ¼, ¼) and 0.01 eV of Gaussian smearing. The meta-GGA r²SCAN and the screened hybrid HSE06 each relaxed all the atoms, at a fixed lattice. Each cell is a periodic stack of 200 to 350 atoms or so, and a charge's images are corrected for in a model of layered dielectrics. Each charge has the lowest form that a search found near that site with the charge kept at the defect. Where a level lies outside the stack's gap, one of its charges is only metastable, and may lie several eV over a form that gives its carrier to the bands. A layer's band edges are calculated apart, in the same functional on a k-mesh, and lined up by the potential at its inner atoms. They are the bulk material's, and lack a thin layer's confinement, though a monolayer's are those of the lone sheet. A crystal's have r²SCAN's shift from spin–orbit coupling, which nothing else has, and a glass's lie in the tails of its bands. Against 10 measured levels of dangling bonds at Si and SiC under SiO₂, HSE06 was 0.58 eV off on average (28% of the gap). That failed our check, as it did no better between like cases than predicting no change. On Si its +1/0 levels were on average 0.31 eV too low (28%), and its 0/−1 levels 0.13 eV too high (12%). On SiC those of a C adatom over a second-layer C, which may not be the measured centre, were 2.01 eV too high (62%). Against 46 measured levels of main-group defects in bulk crystals, placed in the middle of such stacks' channels, HSE06 gave a value for 43, and was 0.13 eV off on average (7% of the gap). That missed our marks, but beat predicting no change between like cases. Against 24 measured levels of transition metals placed likewise, HSE06 was 0.18 eV off on average (13% of the gap). That passed our check. Against 9 measured levels in insulators, which are less surely assigned, HSE06 gave a value for 7, and was 0.54 eV off on average (8% of the insulator's calculated gap), mostly too low. That missed our marks, but beat predicting no change between like cases. Against 36 measured valence offsets at insulators, HSE06 was 0.73 eV off on average (36% of their size), mostly too low. That missed our marks, but beat predicting no change between like cases. HSE06's isotropic hyperfine couplings were a median of 22% from 9 measured ones. That missed our marks, but beat predicting no change between like cases."], "members": [{"member": "in charge +1, 2.2 Å into the amorphous InGaZnO₄ from interface 1, amorphous InGaZnO₄ under amorphous Al₂O₃; in charge 0, 4.5 Å into the amorphous InGaZnO₄ from interface 1, amorphous InGaZnO₄ under amorphous Al₂O₃ (started beside O74)", "note": "In HSE06 these two charges are never the lowest together. In charge 0 the atoms ended in different forms in HSE06 and r²SCAN, so part of their difference is one of structure. In HSE06's charge 0 the H is no atom or hydride, but still a proton on an anion, and each electron beyond charge +1 lies on the stack's own atoms beside it.", "HSE06": 4.22, "HISS": 4.92, "TASK": 3.42, "r²SCAN": 4.45}, {"member": "in charge +1, 1.5 Å into the amorphous InGaZnO₄ from interface 1, amorphous InGaZnO₄ under amorphous Al₂O₃; in charge 0, 2.1 Å into the amorphous InGaZnO₄ from interface 1, amorphous InGaZnO₄ under amorphous Al₂O₃ (started beside O134)", "note": "In HSE06 these two charges are never the lowest together.", "HSE06": 6.09, "HISS": 6.64, "TASK": 5.39, "r²SCAN": 4.99}, {"member": "in charge +1, 0.8 Å into the amorphous InGaZnO₄ from interface 1, amorphous InGaZnO₄ under amorphous Al₂O₃; in charge 0, 0.5 Å into the amorphous InGaZnO₄ from interface 1, amorphous InGaZnO₄ under amorphous Al₂O₃ (started beside O101)", "note": "In HSE06 these two charges are never the lowest together.", "HSE06": 6.11, "HISS": 6.68, "TASK": 5.41, "r²SCAN": 5.03}, {"member": "in charge +1, 4.3 Å into the amorphous Al₂O₃ from interface 2, amorphous InGaZnO₄ over amorphous Al₂O₃; in charge 0, 5.2 Å into the amorphous Al₂O₃ from interface 2, amorphous InGaZnO₄ over amorphous Al₂O₃ (started beside O79)", "note": "In HSE06 these two charges are never the lowest together. Its own record counts from the other face of amorphous InGaZnO₄, whose edge differs by -0.14 eV in HSE06.", "HSE06": 5.47, "HISS": 6.16, "TASK": 4.61, "r²SCAN": 4.32}], "agreement": {"margin": 0.05, "HISS against HSE06": {"on_each_member's_sign": {"agree": 4, "disagree": 0}, "on_each_pair's_order": {"agree": 5, "disagree": 0, "too_close_to_tell": 1}, "mean_difference": 0.627, "mean_absolute_difference_as_percent_of_the_mean_size": 11.5, "mean_absolute_difference_in_changes_between_members_as_percent_of_their_mean_size": 9.1}, "TASK against HSE06": {"on_each_member's_sign": {"agree": 4, "disagree": 0}, "on_each_pair's_order": {"agree": 5, "disagree": 0, "too_close_to_tell": 1}, "mean_difference": -0.765, "mean_absolute_difference_as_percent_of_the_mean_size": 14.0, "mean_absolute_difference_in_changes_between_members_as_percent_of_their_mean_size": 9.2}, "r²SCAN against HSE06": {"on_each_member's_sign": {"agree": 4, "disagree": 0}, "on_each_pair's_order": {"agree": 4, "disagree": 1, "too_close_to_tell": 1}, "mean_difference": -0.775, "mean_absolute_difference_as_percent_of_the_mean_size": 16.3, "mean_absolute_difference_in_changes_between_members_as_percent_of_their_mean_size": 66.1}}}]}